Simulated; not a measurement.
{"formula": "RbSrOs2O8", "space_group": "C2/m", "property": "band gap", "method": {"name": "HSE06, without phonons or spin–orbit coupling", "program": "dft", "known_error": "In our tests HSE06 and r²SCAN disagreed on which magnets are half-metals, as on Co₂MnSi and Co₂FeSi, and we have no test of one spin's gap against measurement."}, "notes": ["HSE06 exaggerates a metal's splitting of the spins, and can make a half-metal of one that really has no such gap, or no moments.", "The calculation keeps the crystal's symmetry, so it could miss a gap that needs orbitals or charges to order, or atoms to pair.", "Spin–orbit coupling, which is left out, can open a gap in a partly filled 4d or 5d shell.", "An atomic sphere holds only a third to three quarters of a 4d or 5d ion's spin.", "The remaining notes are on the crystal's structure and ground state.", "Without a U, r²SCAN can turn an insulating oxide or halide with moments into a metal.", "r²SCAN can give a metal moments that are too large, or that the real one lacks, and can choose the wrong order."], "caution": "The crystal's structure or ground state is in some doubt; see the notes after the results.", "structure": {"cell": {"a": 8.035, "b": 6.211, "c": 8.991, "beta": 92.35}, "sites": [["Rb", "2a", 0, 0, 0], ["Sr", "2c", 0, 0, 0.5], ["Os", "4i", 0.4155, 0, 0.7256], ["O", "4i", 0.3126, 0, 0.5476], ["O", "4i", 0.3379, 0, 0.9028], ["O", "8j", -0.0072, 0.2421, 0.2781]], "relaxed_in": "r²SCAN", "starting_structure": "a calculated one from the Alexandria database"}, "values": {"band_gap_eV": 0.0, "gap_of_one_spin_eV": 1.88, "sizes_of_the_largest_moments_within_atomic_spheres_μB": {"Os": 0.14}}, "ground_state": {"method": "r²SCAN", "program": "dft", "energy_above_hull_meV_per_atom": 97, "band_gap_eV": 0.0, "band_gap_with_spin_orbit_eV": 0.0, "magnetic_order": "ferromagnetic", "kind_of_order_is_decided_in_this_method": false}, "notes_on_the_results": {"notes": ["The bands touch, cross or nearly do, so any gap is under 0.05 eV.", "The band edges aren't followed once the gap has closed, so how far the bands overlap or have crossed is unknown.", "It is a half-metal in HSE06: the majority spin has a gap of 1.88 eV, with the Fermi level about 1.0 eV above the gap's lower edge.", "In r²SCAN it is a half-metal too.", "The remaining notes are on the crystal's structure and ground state.", "Started from a learned potential's guess instead, DFT relaxes the crystal into another form, with space group C2/m and 18.88 Å³ per atom, which is 10 meV per atom lower, and which the energy above the hull doesn't count.", "The magnetic order is undecided, since a rougher run with opposed spins, which are slight within the atomic spheres, ended near or below parallel spins and wasn't followed up."]}, "run_times": {"this_property": ["HSE06 single point with band energies, 2 runs (12 atoms, 75 k-points, bands at 6 k-points, spin-polarised): 65 to 98 s each on 16 vCPUs (Intel Xeon).", "PBEsol+U single point, 2 runs (12 atoms, 16 k-points, spin-polarised): 10 to 11 s each on 4 vCPUs (Intel Xeon).", "PBEsol+U search for the lowest filling of the orbitals (12 atoms, 16 k-points, spin-polarised, light settings): 68 s on 4 vCPUs (Intel Xeon).", "Together these used 49 vCPU-minutes."]}}